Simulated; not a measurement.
{"title": "A matched pair for the selective deposition of HfO₂: Hf(NMe₂)₄, with EtSH as the inhibitor, on W(110) and on Si₃N₄", "precursor": "Hf(NMe₂)₄ [tetrakis(dimethylamido)hafnium]", "inhibitor": "EtSH [ethanethiol]", "co-reactant": "H₂O [water]", "series": ["Selective deposition: each precursor, after EtSH [ethanethiol], on two surfaces. The first is bare W(110), and the second is amorphous Si₃N₄ with 4.3 NH₂ and 4.3 NH per nm²", "Selective deposition: Hf(NMe₂)₄ [tetrakis(dimethylamido)hafnium], after each inhibitor, on two surfaces. The first is bare W(110), and the second is amorphous Si₃N₄ with 4.3 NH₂ and 4.3 NH per nm²"], "method": "Plane-wave PAW DFT, on periodic slabs. Learned potentials quenched any glass and proposed the poses and paths, and r²SCAN+rVV10 refined the lowest, so it gives the structures, bond lengths and charges. The other functionals' energies are single points on those structures, with hybrids only where the slab has a gap. A lower pose or path may exist, and only a few sorts of first reaction were searched. On a layer those were up to three sorts at what is left of the surface, and one attack on the inhibitor.", "known_errors": "Such calculations failed our test of whether they predict a measured selectivity. A kinetic rule, which we fixed beforehand, turned their energies into a call of growth on one surface, on the other, or with no selectivity. It was right for 22 of 50 published cases (44%), where always saying “no selectivity” is right for 25. Of the 25 selective cases it got 6 and had 3 backwards, and it called 9 of the other 25 selective. Where all the functionals agreed it was right for 19 of 38. On 24 further cases it got 11, as does that same guess. This tests the slabs, the energies and that rule together, and says nothing of any one energy's accuracy. The simpler comparisons of rates that are given here weren't tested themselves, and neither they nor the methods' agreement should be read as a forecast of whether or where a film grows. Each surface is one small, ideal patch, which is taken to stay as it is. A rate is that of the most reactive site that was found, however scarce, so a face with few such sites can seem as reactive as one with many. Steps, grain boundaries, dirt, later reactions, the precursor's decomposition in the gas and the growth of nuclei are left out, so a ratio of first steps' rates isn't a film's selectivity. This method's transition states missed our check against measurements: r²SCAN+rVV10 put 18 of 19, mostly of small molecules on silicon and metals, lower against the gas than experiments do, and was off by 0.38 eV on average (76% of their mean size, or 3.7 decades in a rate at 250 °C), and rev-vdW-DF2 by 0.30 eV (59%). A second check judged r²SCAN+rVV10's mean errors by pass marks that we fixed beforehand. Its measurements are mostly of small molecules, and its desorptions mostly of weakly bound ones, near 200 K. The 55 free-energy barriers to desorption from metals were 22% off, mostly too high, which passes, but is no better than guessing one value for all (rev-vdW-DF2 was 30% off, mostly too low, and misses). Without Au and Ag r²SCAN+rVV10's error is 32%, which would miss. The 31 on bare oxides and graphite were 18% off, which passes (rev-vdW-DF2 was 29% off, and misses). The 20 prefactors of desorption were 1.5 decades off, mostly too high, which only just passes, but is no better than guessing one value for all. The 16 free-energy barriers to a first reaction on metals were 26% off, mostly too low, which misses (rev-vdW-DF2 was 26% off, mostly too low, and misses). The 14 free-energy barriers to a layer's decomposition on metals were 51% off, mostly too high, which misses, and is no better than guessing one value for all (rev-vdW-DF2 was 50% off, and misses). The worst was four times too high, in a perfect layer that left its fragments no free site, and 3 more layers gave no value. The 10 chances that a precursor reacts at a collision were 4.2 decades off, too high in 8, which misses, and is no better than guessing one value for all (rev-vdW-DF2 was 4.0 decades off, too high in 8, and misses). About half of those references are our estimates from the dose that saturates a face, whereas the calculation is for its best site. The 12 chances that H₂ or CH₄ reacts at a collision with a metal were 1.6 decades off, too high in 12, which passes (rev-vdW-DF2 was 1.0 decades off, too high in 10, and passes). The 43 full layers' densities were 27% off, which misses. On metals the outcome was right for 42 of 43 molecules that react on heating, and 18 of 27 that leave whole, which misses. Another 5 of its slowest cases hadn't ended. No rate was checked for a precursor of Mo, Ru or Hf, on a native oxide, or for any precursor on a layer. The Si₃N₄ slab isn't in its lowest form. The values here count from the slab as it was prepared, unless they say otherwise.", "definitions": "Energies are electronic ones, in eV, with no zero-point term. A binding energy, a top and a reaction energy count from the surface and the molecule apart, and are negative where they lie lower. A reaction's top is its highest saddle, or what stands in for one, and its products may lie higher still. Its barrier is that top above the whole molecule's bound state, as it's given. No barrier was searched between that state and the gas or a path's start, so the desorption barrier is taken as the binding's size. A reaction's values are those of the site where its path was followed, and its product may lie lower at another. A table of the fastest reaction's rates takes each method's own fastest at each temperature. But on a layer each reaction's way in from the gas was followed too, and gives the top where it's the harder step. A layer's loss counts from the intact layer, with any co-reactant apart. It's that of one of the better-held molecules, so a weaker one may go sooner, and the last ones later. A method that has no value for it is given r²SCAN+rVV10's in the fates. Those and the uptakes are a freshly dosed layer's, before any co-reactant. A star marks what is bound to the surface, and ·H a molecule or ligand that has taken up a hydrogen.", "rates": {"about": "Rates are by transition-state theory, from each named method's energies on r²SCAN+rVV10's structures, with a value for each temperature. The spread is the range of the methods' logarithms. rev-vdW-DF2 and optB88-vdW are close kin, so their agreement shows little. Gases are ideal, with their translation, rigid rotation, symmetry number and spin. Calculated vibrations are r²SCAN+rVV10's harmonic ones, of the whole molecule and of the surface's light atoms that it engages. A small imaginary one counts as real, and any under 50 cm⁻¹ is raised to that. Estimated vibrations come from a rule of ours, which turns a gas's rigid motions into soft vibrations and is fitted to calculated ones, so their prefactors are only typical ones. On 919 calculated states, most of them outside that fit, it misses the free energy's thermal part by 12% on average (about 13-fold in a rate at 280 °C), and by far more with bulky ligands, so it's shifted to match a like calculated state where there is one. For a bulky precursor that is bonded or reacting on an insulator's layer, that shift instead comes from fits of ours to how tightly its structure is held, made on about 4,000 calculated states. With each face left out in turn, they miss those states' thermal part by 5% on average (about threefold in a rate at 250 °C). They're less sure in the most crowded states, and at a top that is no saddle. On a conductor's layer the same fits are used, and are less sure, since they were made on insulators. They're corrected there by half of their mean miss on the clean face, for that precursor or else for others. Every site is taken to cover 0.2 nm², to match the calculated one, to ignore its neighbours and to trap each molecule that strikes it while it's empty. Desorption follows from that by detailed balance. “At once” marks a constant over kT/h, about 10¹³ s⁻¹, where this theory fails and no spread is given. A reaction's rate is how fast an unreacted site is converted for good, if that were its only reaction. A product can fall back until its by-product leaves, or until a further step uses it up, which is assumed to take a second. Only the time that a site spends unreacted is counted, so a rate can exceed that step's. A reaction with no barrier, whose product lies below the bound molecule, is taken straight from the gas, with no wait as that molecule, so its rate is an upper limit. A layer's group that leaves as a molecule counts as lost only once it's in the gas. An H atom that splits off an arriving molecule on a metal is assumed not to return. The rate includes the wait for a molecule, so it can't exceed the collisions, and methods that all reach that limit may still differ on the barrier. Tunnelling, other conformers and a weakly bound molecule's free gliding are left out, so the spread isn't the whole error. These are single steps on an ideal face, and not rates of growth.", "celsius": [150, 250, 350], "pressures_Pa": {"precursor": 10, "inhibitor": 100, "co-reactant": 100}}, "surfaces": {"W(110)": {"is": "bare W(110)", "work_function_eV": {"r²SCAN+rVV10": 4.99}}, "Si₃N₄": {"is": "amorphous Si₃N₄ with 4.3 NH₂ and 4.3 NH per nm²", "note": "This is one patch of 1.2 nm² of one glass, whose sites differ from each other and from other patches'. Its top has tetrahedra that share an edge, which may be unusually reactive.", "slab's_band_edges_from_the_vacuum_eV": {"r²SCAN+rVV10": {"highest_filled": -4.53, "lowest_empty": -0.76}, "HSE06-D3(BJ)": {"highest_filled": -5.15, "lowest_empty": -0.75}}}}, "precursor_on_the_clean_surfaces": {"W(110)": {"cell": "1.13 nm², 64 atoms before the gas, 3×3 k-points and 510 eV", "whole_molecule": {"held_by": "3 bonds between its Hf and the face's W and 3 bonds between its N and the face's W", "shortest_distances_Å": {"its Hf to the face's W": 2.97, "its N to the face's W": 2.3}, "its_most_stretched_bond": "Hf–N, by 7%", "bader_charge_of_the_bound_molecule_e": -0.37, "binding_energy_eV": {"r²SCAN+rVV10": -4.02, "rev-vdW-DF2": -3.41, "optB88-vdW": -3.36, "spread": "0.66 eV (16%)"}, "vibrations": "calculated", "desorption": {"log10_prefactor_per_second_at_250_C": 23.8, "log10_rate_constant_per_second": {"r²SCAN+rVV10": [-23.7, -14.6, -8.5], "rev-vdW-DF2": [-16.6, -8.8, -3.6], "optB88-vdW": [-15.9, -8.3, -3.2], "spread": [7.8, 6.3, 5.3]}}}, "fastest_reaction_by_r²SCAN+rVV10_at_250_C": {"equation": "Hf(NMe₂)₄ → C₈H₂₃HfN₄* + H*, by C–H scission", "sort": "scission of one of its C–H bonds", "lengths_at_its_top_Å": {"C–H, parting": 1.48}, "bader_charge_of_the_gas's_atoms_at_its_end_e": -1.24, "barrier_eV": {"r²SCAN+rVV10": 0.4, "rev-vdW-DF2": 0.37, "optB88-vdW": 0.44, "spread": "0.07 eV (18%)"}, "top_eV": {"r²SCAN+rVV10": -3.62, "rev-vdW-DF2": -3.04, "optB88-vdW": -2.92, "spread": "0.70 eV (19%)"}, "reaction_energy_eV": {"r²SCAN+rVV10": -4.89, "rev-vdW-DF2": -4.13, "optB88-vdW": -3.96, "spread": "0.93 eV (19%)"}, "vibrations": "calculated", "log10_prefactor_per_second_at_250_C": 13.2}, "log10_rate_of_the_fastest_reaction_per_site_per_second": {"r²SCAN+rVV10": [4.1, 4.1, 4.0], "rev-vdW-DF2": [4.1, 4.1, 4.0], "optB88-vdW": [4.1, 4.1, 4.0], "spread": [0.0, 0.0, 0.0]}, "other_reactions": [{"equation": "Hf(NMe₂)₄ → Hf(NMe₂)₃* + NMe₂*", "doubts": ["Some of these results are doubtful; see the notes after them."], "r²SCAN+rVV10": {"reaction_energy_eV": -4.24}, "notes_on_the_results": {"doubts": ["At 250 °C its product mostly falls back.", "One of its bonds parts where no saddle was located, so its saddle is that of another stage."]}}]}, "Si₃N₄": {"cell": "1.16 nm², 105 atoms before the gas, 1×1 k-points and 510 eV", "doubts": ["Some of these results are doubtful; see the notes after them."], "whole_molecule": {"held_by": "1 bond between its N and the face's Si and 2 bonds between its Hf and the face's N", "shortest_distances_Å": {"its N to the face's Si": 1.94, "its Hf to the face's N": 2.43}, "its_most_stretched_bond": "Hf–N, by 20%", "bader_charge_of_the_bound_molecule_e": -0.08, "binding_energy_eV": {"r²SCAN+rVV10": -1.25, "rev-vdW-DF2": -0.98, "optB88-vdW": -1.29, "HSE06-D3(BJ)": -1.34, "ωB97M-V": -1.46, "spread": "0.48 eV (38%)"}, "vibrations": "calculated", "desorption": {"log10_prefactor_per_second_at_250_C": 23.6, "log10_rate_constant_per_second": {"r²SCAN+rVV10": [10.5, 13.0, "at once"], "rev-vdW-DF2": ["at once", "at once", "at once"], "optB88-vdW": [9.9, 12.6, "at once"], "HSE06-D3(BJ)": [9.3, 12.1, "at once"], "ωB97M-V": [7.9, 10.9, 13.0]}}}, "fastest_reaction_by_r²SCAN+rVV10_at_250_C": {"equation": "N–H* + Hf(NMe₂)₄ → N–Hf(NMe₂)₃* + HNMe₂", "doubts": ["Some of these results are doubtful; see the notes after them."], "sort": "exchange of its NMe₂ with the face's N–H", "lengths_at_its_top_Å": {"N–H, parting": 1.32, "H–N, forming": 1.27, "Hf–N, forming": 2.56}, "barrier_eV": {"r²SCAN+rVV10": 0.34, "rev-vdW-DF2": 0.35, "optB88-vdW": 0.35, "HSE06-D3(BJ)": 0.41, "ωB97M-V": 0.47, "spread": "0.13 eV (38%)"}, "top_eV": {"r²SCAN+rVV10": -0.91, "rev-vdW-DF2": -0.63, "optB88-vdW": -0.94, "HSE06-D3(BJ)": -0.93, "ωB97M-V": -0.99, "spread": "0.36 eV (40%)"}, "reaction_energy_with_the_by_product_in_the_gas_eV": {"r²SCAN+rVV10": -0.33, "rev-vdW-DF2": -0.21, "optB88-vdW": -0.4, "HSE06-D3(BJ)": -0.52, "ωB97M-V": -0.39, "spread": "0.31 eV (94%)"}, "the_same_with_the_product_settled_to_a_lower_form_which_the_rates_do_not_use_eV": {"r²SCAN+rVV10": -1.11, "rev-vdW-DF2": -0.92, "optB88-vdW": -1.14, "HSE06-D3(BJ)": -1.28, "ωB97M-V": -1.27, "spread": "0.36 eV (32%)"}, "desorption_barrier_of_the_by_product_eV": {"r²SCAN+rVV10": 0.65, "rev-vdW-DF2": 0.51, "optB88-vdW": 0.64, "HSE06-D3(BJ)": 0.53, "ωB97M-V": 0.73, "spread": "0.22 eV (34%)"}, "vibrations": "calculated", "log10_prefactor_per_second_at_250_C": 13.1, "notes_on_the_results": {"doubts": ["A neighbouring proton served, and at the path's end its group hasn't got the reacting group's own in return.", "On its path the molecule comes near its periodic image, so the values include that contact."]}}, "log10_rate_of_the_fastest_reaction_per_site_per_second": {"r²SCAN+rVV10": [3.3, 1.8, 0.5], "rev-vdW-DF2": [0.6, -0.8, -1.7], "optB88-vdW": [3.8, 2.1, 0.8], "HSE06-D3(BJ)": [3.8, 2.1, 0.7], "ωB97M-V": [3.9, 2.6, 1.1], "spread": [3.3, 3.4, 2.8]}, "other_reactions": [{"equation": "Hf(NMe₂)₄ → HfC₈H₂₄N₄*, with new covalent bonds, with further changes of bonds", "doubts": ["Some of these results are doubtful; see the notes after them."], "r²SCAN+rVV10": {"reaction_energy_eV": -2.14}, "notes_on_the_results": {"doubts": ["Bonds other than its own changed too, and the energies include that.", "Its reaction energy is that of a lower form of the product, to which no way was calculated."]}}], "notes_on_the_results": {"doubts": ["The bound molecule has a bond far longer than in the gas (Hf–N, by 20%), so it's only loosely called whole."]}}}, "inhibitor_on_the_clean_surfaces": {"W(110)": {"cell": "1.13 nm², 64 atoms before the gas, 3×3 k-points and 510 eV", "whole_molecule": {"held_by": "2 bonds between its S and the face's W", "shortest_distances_Å": {"its S to the face's W": 2.42}, "bader_charge_of_the_bound_molecule_e": -0.2, "binding_energy_eV": {"r²SCAN+rVV10": -2.02, "rev-vdW-DF2": -1.74, "optB88-vdW": -1.67, "spread": "0.35 eV (17%)"}, "vibrations": "calculated", "desorption": {"log10_prefactor_per_second_at_250_C": 17.5, "log10_rate_constant_per_second": {"r²SCAN+rVV10": [-5.5, -1.1, 1.9], "rev-vdW-DF2": [-2.2, 1.6, 4.1], "optB88-vdW": [-1.3, 2.3, 4.7], "spread": [4.2, 3.4, 2.8]}}}, "fastest_reaction_by_r²SCAN+rVV10_at_250_C": {"equation": "EtSH → SEt* + H*, by S–H scission", "doubts": ["Some of these results are doubtful; see the notes after them."], "sort": "scission of its S–H bond", "bader_charge_of_the_gas's_atoms_at_its_end_e": -1.07, "vibrations": "calculated", "notes_on_the_results": {"doubts": ["No barrier was found on the path to its product, so its rate is an upper limit."]}}, "log10_rate_of_the_fastest_reaction_per_site_per_second": {"r²SCAN+rVV10": [5.5, 5.5, 5.4], "rev-vdW-DF2": [5.5, 5.5, 5.4], "optB88-vdW": [5.5, 5.5, 5.4], "spread": [0.0, 0.0, 0.0]}, "other_reactions": [{"equation": "EtSH → C₂H₅S* + H*, by C–H scission"}]}, "Si₃N₄": {"cell": "1.16 nm², 105 atoms before the gas, 1×1 k-points and 510 eV", "whole_molecule": {"held_by": "1 hydrogen bond between its H and the face's N and 1 hydrogen bond between its S and the face's H", "shortest_distances_Å": {"its H to the face's N": 2.01, "its S to the face's H": 2.49}, "bader_charge_of_the_bound_molecule_e": -0.04, "binding_energy_eV": {"r²SCAN+rVV10": -0.67, "rev-vdW-DF2": -0.62, "optB88-vdW": -0.74, "HSE06-D3(BJ)": -0.76, "ωB97M-V": -0.64, "spread": "0.14 eV (21%)"}, "vibrations": "calculated", "desorption": {"log10_prefactor_per_second_at_250_C": 16.5, "log10_rate_constant_per_second": {"r²SCAN+rVV10": [9.7, 11.1, 11.9], "rev-vdW-DF2": [10.3, 11.5, 12.3], "optB88-vdW": [8.9, 10.3, 11.3], "HSE06-D3(BJ)": [8.6, 10.1, 11.2], "ωB97M-V": [10.0, 11.3, 12.1], "spread": [1.7, 1.4, 1.1]}}}, "fastest_reaction_by_r²SCAN+rVV10_at_250_C": {"equation": "NH₂* + EtSH → SEt* + NH₃", "sort": "condensation of its S–H with the face's N–H group", "lengths_at_its_top_Å": {"S–H, parting": 2.35, "H–N, forming": 1.03, "Si–S, forming": 2.82}, "barrier_eV": {"r²SCAN+rVV10": 1.1, "rev-vdW-DF2": 1.01, "optB88-vdW": 1.07, "HSE06-D3(BJ)": 1.07, "ωB97M-V": 1.12, "spread": "0.11 eV (10%)"}, "top_eV": {"r²SCAN+rVV10": 0.43, "rev-vdW-DF2": 0.39, "optB88-vdW": 0.33, "HSE06-D3(BJ)": 0.31, "ωB97M-V": 0.48, "spread": "0.17 eV (40%)"}, "desorption_barrier_of_the_by_product_eV": {"r²SCAN+rVV10": 0.52, "rev-vdW-DF2": 0.49, "optB88-vdW": 0.54, "HSE06-D3(BJ)": 0.54, "ωB97M-V": 0.52, "spread": "0.05 eV (10%)"}, "vibrations": "calculated", "log10_prefactor_per_second_at_250_C": 11.8}, "log10_rate_of_the_fastest_reaction_per_site_per_second": {"r²SCAN+rVV10": [-6.3, -5.0, -4.1], "rev-vdW-DF2": [-5.8, -4.6, -3.8], "optB88-vdW": [-5.2, -4.1, -3.3], "HSE06-D3(BJ)": [-4.9, -3.8, -3.1], "ωB97M-V": [-6.9, -5.5, -4.5], "spread": [2.0, 1.7, 1.4]}, "other_reactions": [{"equation": "EtSH → SEt* + H*, by S–H scission, opening one of the face's Si–N bonds", "notes_on_the_results": {"doubts": ["At 250 °C its product mostly falls back."]}}]}}, "inhibitor_layers": {"W(110)": {"form": "a layer of C₂H₅S from EtSH, held by S–W bonds (EtSH → C₂H₅S* + ½ H₂)", "height_Å": 5.5, "bonds_to_the_face": {"S–W": {"for_each_molecule": 2.7, "mean_Å": 2.49}}, "share_of_the_face_hidden_from_above": 0.99, "widest_opening_from_above_Å": 0.3, "widest_opening_with_one_missing_Å": 3.2, "energy_of_adding_the_first_eV": {"r²SCAN+rVV10": -2.71, "rev-vdW-DF2": -2.48, "optB88-vdW": -2.44, "spread": "0.27 eV (10%)"}, "loss_by_heat": {"equation": "C₂H₅S* → C₂H₅* + S*", "doubts": ["Some of these results are doubtful; see the notes after them."], "top_eV": {"r²SCAN+rVV10": 0.48, "rev-vdW-DF2": 0.55, "optB88-vdW": 0.65, "spread": "0.17 eV (35%)"}, "reaction_energy_eV": {"r²SCAN+rVV10": -0.42, "rev-vdW-DF2": -0.27, "optB88-vdW": -0.22, "spread": "0.20 eV (48%)"}, "vibrations": "calculated and estimated", "log10_rate_of_crossing_its_top_per_molecule_per_second": {"r²SCAN+rVV10": [7.6, 8.7, 9.4], "rev-vdW-DF2": [6.9, 8.0, 8.8], "optB88-vdW": [5.7, 7.1, 8.0], "spread": [1.9, 1.6, 1.4]}, "notes_on_the_results": {"doubts": ["By r²SCAN+rVV10 at 250 °C its product mostly falls back, so its rate of crossing is an upper limit on its decomposing by this path.", "In C₂H₅S* → C₂H₅* + S* nothing was followed to the gas. Its products lie where the path ended, which may be far above their lowest places. So the molecule may decompose nearly as fast as it crosses that top.", "The layer is crowded, in that its weakest molecule gains 0.4 eV less than a lone one in r²SCAN+rVV10. Any one molecule's loss can relieve that, so a fast loss may only thin the layer."]}}, "loss_by_H₂O": {"equation": "C₂H₅S* + H₂O → EtSH + OH*", "doubts": ["Some of these results are doubtful; see the notes after them."], "top_eV": {"r²SCAN+rVV10": 0.28, "rev-vdW-DF2": 0.42, "optB88-vdW": 0.38, "spread": "0.14 eV (50%)"}, "note": "In r²SCAN+rVV10 its top is crossed far faster than this, and the rate is set by the escape of what leaves.", "reaction_energy_with_the_by_product_adsorbed_eV": {"r²SCAN+rVV10": 0.07, "rev-vdW-DF2": 0.23, "optB88-vdW": 0.17, "spread": "0.16 eV"}, "reaction_energy_with_the_by_product_in_the_gas_eV": {"r²SCAN+rVV10": 1.47, "rev-vdW-DF2": 1.46, "optB88-vdW": 1.43, "spread": "0.04 eV (3%)"}, "vibrations": "calculated", "log10_rate_per_molecule_per_second": {"r²SCAN+rVV10": [-10.2, -7.0, -4.9], "rev-vdW-DF2": [-10.0, -6.9, -4.8], "optB88-vdW": [-9.7, -6.6, -4.6], "spread": [0.5, 0.4, 0.3]}, "notes_on_the_results": {"doubts": ["The layer is crowded, in that its weakest molecule gains 0.4 eV less than a lone one in r²SCAN+rVV10. Any one molecule's loss can relieve that, so a fast loss may only thin the layer."]}}}, "Si₃N₄": {"form": "a layer of C₂H₅S from EtSH, held by S–Si bonds, in place of some of the face's NH₂ (EtSH + NH₂* → C₂H₅S* + NH₃)", "molecules_in_the_cell": 4, "molecules_per_nm2": 3.4, "height_Å": 2.5, "bonds_to_the_face": {"S–Si": {"for_each_molecule": 1.0, "mean_Å": 2.16}}, "share_of_the_face_hidden_from_above": 0.76, "widest_opening_from_above_Å": 2.5, "widest_opening_with_one_missing_Å": 4.9, "face's_protons_left_in_the_cell": {"N–H": 7}, "energy_of_adding_the_first_eV": {"r²SCAN+rVV10": -0.31, "rev-vdW-DF2": -0.34, "optB88-vdW": -0.4, "HSE06-D3(BJ)": -0.48, "ωB97M-V": -0.33, "spread": "0.17 eV (55%)"}, "notes_on_the_results": {"doubts": ["By r²SCAN+rVV10 this form wouldn't be taken up in 100 s at 100 Pa and then stay for a second, between 100 and 300 °C, so the layer may not form."]}}}, "precursor_on_a_full_layer": {"W(110)": {"note": "These take the layer as given, though r²SCAN+rVV10 doesn't show it to stay at 150 or 250 or 350 °C.", "cell": "1.48 nm², with 156 atoms in the slab and its layer, 2×2 k-points and a cutoff of 510 eV", "whole_molecule": {"held_by": "no bond or hydrogen bond, going by distances", "shortest_distances_Å": {"its H to an inhibitor's H": 2.13}, "height_of_its_Hf_above_the_undisturbed_layer's_highest_heavy_atom_Å": 3.9, "bader_charge_of_the_bound_molecule_e": 0.02, "binding_energy_eV": {"r²SCAN+rVV10": -0.55, "rev-vdW-DF2": -0.43, "optB88-vdW": -0.71, "spread": "0.28 eV (51%)"}, "vibrations": "estimated", "desorption": {"log10_rate_constant_per_second": {"r²SCAN+rVV10": ["at once", "at once", "at once"], "rev-vdW-DF2": ["at once", "at once", "at once"], "optB88-vdW": [12.0, "at once", "at once"]}}}, "fastest_reaction_by_r²SCAN+rVV10_at_250_C": {"equation": "Hf(NMe₂)₄ → C₈H₂₃HfN₄* + H*, by C–H scission", "doubts": ["Some of these results are doubtful; see the notes after them."], "sort": "scission of one of its C–H bonds", "lengths_at_its_top_Å": {"C–H, parting": 1.92}, "barrier_eV": {"r²SCAN+rVV10": 2.29, "rev-vdW-DF2": 2.52, "optB88-vdW": 2.56, "spread": "0.27 eV (12%)"}, "top_eV": {"r²SCAN+rVV10": 1.75, "rev-vdW-DF2": 2.09, "optB88-vdW": 1.85, "spread": "0.34 eV (19%)"}, "reaction_energy_eV": {"r²SCAN+rVV10": 1.34, "rev-vdW-DF2": 1.7, "optB88-vdW": 1.49, "spread": "0.36 eV (27%)"}, "vibrations": "estimated", "log10_prefactor_per_second_at_250_C": 10.0, "notes_on_the_results": {"doubts": ["By r²SCAN+rVV10 at 250 °C its H could return within a second, so its rate holds only if that H is carried off.", "The search moved inhibitors by up to 1.6 Å across the face, and the energies include that. No barrier to those moves was calculated, so the layer may block more than this shows.", "Other bonds changed too, or an inhibitor was pushed up, and the energies include that."]}}, "log10_rate_of_the_fastest_reaction_per_site_per_second": {"r²SCAN+rVV10": [-24.8, -21.1, -18.5], "rev-vdW-DF2": [-28.9, -24.4, -21.3], "optB88-vdW": [-26.0, -22.1, -19.4], "spread": [4.1, 3.3, 2.8]}}, "Si₃N₄": "It wasn't calculated, since this layer isn't shown to stay at any of these temperatures, by any of the methods."}, "precursor_on_a_layer_with_one_molecule_missing": {"W(110)": {"note": "These take the layer as given, though r²SCAN+rVV10 doesn't show it to stay at 150 or 250 or 350 °C.", "cell": "1.48 nm², with 148 atoms in the slab and its layer, 2×2 k-points and a cutoff of 510 eV", "whole_molecule": {"held_by": "no bond or hydrogen bond, going by distances", "shortest_distances_Å": {"its Hf to an inhibitor's H": 3.34}, "height_of_its_Hf_above_the_undisturbed_layer's_highest_heavy_atom_Å": 3.4, "bader_charge_of_the_bound_molecule_e": 0.02, "binding_energy_eV": {"r²SCAN+rVV10": -0.69, "rev-vdW-DF2": -0.47, "optB88-vdW": -0.71, "spread": "0.24 eV (35%)"}, "vibrations": "estimated", "desorption": {"log10_rate_constant_per_second": {"r²SCAN+rVV10": [12.2, "at once", "at once"], "rev-vdW-DF2": ["at once", "at once", "at once"], "optB88-vdW": [11.9, "at once", "at once"]}}}, "fastest_reaction_by_r²SCAN+rVV10_at_250_C": {"equation": "Hf(NMe₂)₄ → C₈H₂₃HfN₄* + H*, by C–H scission", "doubts": ["Some of these results are doubtful; see the notes after them."], "sort": "scission of one of its C–H bonds", "lengths_at_its_top_Å": {"C–H, parting": 1.6}, "barrier_eV": {"r²SCAN+rVV10": 0.99, "rev-vdW-DF2": 1.08, "optB88-vdW": 1.02, "spread": "0.09 eV (9%)"}, "top_eV": {"r²SCAN+rVV10": 0.3, "rev-vdW-DF2": 0.61, "optB88-vdW": 0.3, "spread": "0.31 eV (103%)"}, "reaction_energy_eV": {"r²SCAN+rVV10": -0.8, "rev-vdW-DF2": -0.35, "optB88-vdW": -0.61, "spread": "0.45 eV (56%)"}, "vibrations": "estimated", "log10_prefactor_per_second_at_250_C": 10.3, "notes_on_the_results": {"doubts": ["By r²SCAN+rVV10 at 250 °C its H could return within a second, so its rate holds only if that H is carried off.", "The search moved inhibitors by up to 1.7 Å across the face, and the energies include that. No barrier to those moves was calculated, so the layer may block more than this shows."]}}, "log10_rate_of_the_fastest_reaction_per_site_per_second": {"r²SCAN+rVV10": [-7.2, -6.8, -6.5], "rev-vdW-DF2": [-10.9, -9.8, -9.0], "optB88-vdW": [-7.3, -6.8, -6.5], "spread": [3.7, 3.0, 2.5]}, "other_reactions": [{"equation": "Hf(NMe₂)₄ → Hf(NMe₂)₃* + NMe₂*", "doubts": ["Some of these results are doubtful; see the notes after them."], "r²SCAN+rVV10": {"reaction_energy_eV": 0.58}, "notes_on_the_results": {"doubts": ["At 250 °C its product mostly falls back.", "Its saddle wasn't followed down to the reactants and the products."]}}]}, "Si₃N₄": "It wasn't calculated, since this layer isn't shown to stay at any of these temperatures, by any of the methods."}, "comparison": {"about": "These are calculated steps on ideal slabs, and no forecast of whether or where a film grows, even where the methods agree. A rule that we built on such steps called 22 of 50 published cases of selective deposition rightly (44%), where always saying “no selectivity” gets 25. What follows comes from the same states as the rates above. The precursor's uptake is how often an empty site gains it for at least a second. Where the bound molecule stays that long, every collision is assumed to count, less any that a calculated saddle before that state turns back. Otherwise it's the collisions times the chance of its likeliest reaction that leaves its central atom there. It has a range where a product can fall back or carry that atom off, or where the whole molecule, if it ignored its neighbours, would fill most sites but leaves within a second, as the further step that uses that state up takes a second or no time. Where r²SCAN+rVV10 has a by-product leave within that second, its calculated exit is the further step, and gives no range. By our own criterion the inhibitor stays where a lone molecule takes the layer's form within 100 s at 100 Pa, and then can't return to the gas within a second. A form that loses an H to a metal, or an acidic one to a bare metallic nitride's N or a metal's adsorbed O (whose hop to the metal is assumed), stays instead unless it's over 0.2 eV uphill in free energy, with that H adsorbed or gone as H₂ at 0.1 Pa, and always where we lack the H's energy. The layer is then taken to be complete, unless heat removes one of its molecules, or takes one over the top of a scission on a metal (other than a β hydrogen's), within a second, which may only thin it, and the precursor then has no rate. Nor has it where a form that wouldn't last crosses such a top, or loses one of two fragments other than H, sooner than it returns to the gas. Otherwise, where no form stays the surface is taken to be clean, though a few molecules may still break there, and where only another form does, whose layer wasn't calculated, the precursor has no rate. A layer is full by our own cut-off on what a further molecule gains, and a missing molecule's site is as it was before the inhibitor came. Further bonds, cross-links and reactions of a molecule's leftover ligands are left out, and only a few sorts of loss were searched. A form that has given off a by-product is assumed not to return, though on a hydroxylated oxide it might, by taking a neighbouring OH's proton.", "the_inhibitor's_fate": {"W(110)": {"r²SCAN+rVV10": ["thins or decomposes", "thins or decomposes", "thins or decomposes"], "rev-vdW-DF2": ["thins or decomposes", "thins or decomposes", "thins or decomposes"], "optB88-vdW": ["thins or decomposes", "thins or decomposes", "thins or decomposes"]}, "Si₃N₄": {"r²SCAN+rVV10": ["reacts too slowly to stay", "reacts too slowly to stay", "reacts too slowly to stay"], "rev-vdW-DF2": ["reacts too slowly to stay", "reacts too slowly to stay", "reacts too slowly to stay"], "optB88-vdW": ["reacts too slowly to stay", "reacts too slowly to stay", "reacts too slowly to stay"], "HSE06-D3(BJ)": ["reacts too slowly to stay", "reacts too slowly to stay", "reacts too slowly to stay"], "ωB97M-V": ["reacts too slowly to stay", "reacts too slowly to stay", "reacts too slowly to stay"]}}, "log10_of_the_precursor's_uptake_on_W(110)_over_that_on_Si₃N₄": {"without the inhibitor": {"r²SCAN+rVV10": [0.8, 2.3, 3.5], "rev-vdW-DF2": [3.5, 4.9, 5.8], "optB88-vdW": [0.3, 1.9, 3.3], "spread": [3.2, 3.0, 2.5]}}, "at_250_C": {"the inhibitor": "By r²SCAN+rVV10, on W(110) the inhibitor thins or decomposes, and on Si₃N₄ it reacts too slowly to stay. On W(110) heat breaks up a better-held molecule of the layer in very roughly 10^-9 s (C₂H₅S* → C₂H₅* + S*, -0.4 eV), though its fragments may rejoin. What that leaves can differ from the calculated gap.", "without the inhibitor": "By r²SCAN+rVV10, on W(110) the precursor binds by 4.0 eV and stays, and is assumed to be taken up at every collision, which is an upper limit, as any barrier on its way in is left out. On Si₃N₄ the precursor is taken up by reacting (N–H* + Hf(NMe₂)₄ → N–Hf(NMe₂)₃* + HNMe₂), at about 10^2 s⁻¹. Its calculated uptake is at least tenfold faster on W(110) by all 3 methods. It's over 1 s⁻¹ on both by r²SCAN+rVV10 and optB88-vdW."}}}